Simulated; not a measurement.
{"formula": "Sr2CaZnN", "space_group": "P4/mmm", "property": "plasma frequency and Fermi velocity", "method": {"name": "r²SCAN+rVV10", "program": "The DFT code and BoltzTraP2 26.3.1", "known_error": "In our tests on 28 metals, its plasma frequencies missed the measured ones by 13% in the median and were mostly too high, most of all in the magnets Fe and FeSn, at 1.7 and 2.6 times the measured."}, "notes": ["BoltzTraP2 interpolated the bands from 90 irreducible k-points. The sums over the Fermi surface are at 300 K, without spin–orbit coupling. The plasma frequency is Drude's, unscreened. All electrons are taken to have one mean free path λ, which isn't calculated. Correlations that make electrons heavier are left out.", "These are the figures of the magnetic order that is given, and can change much with that order."], "caution": "The crystal's structure or ground state is in some doubt; see the notes after the results.", "values": {"plasma_frequency_eV": 2.35, "rms_fermi_velocity_1e5_m_per_s": 3.81, "resistivity_times_mean_free_path_1e-16_ohm_m2": 36.9, "lowest_plasma_frequency_eV": 1.59, "highest_plasma_frequency_eV": 3.39, "resistivity_times_mean_free_path_along_best_axis_1e-16_ohm_m2": 20.8, "resistivity_times_mean_free_path_along_worst_axis_1e-16_ohm_m2": 60.2}, "structure": {"cell": {"a": 5.242, "c": 4.817}, "sites": [["Sr", "2e", 0, 0.5, 0.5], ["Ca", "1a", 0, 0, 0], ["Zn", "1c", 0.5, 0.5, 0], ["N", "1b", 0, 0, 0.5]], "relaxed_in": "r²SCAN+rVV10", "starting_structure": "a calculated one from the Alexandria database"}, "ground_state": {"method": "r²SCAN+rVV10", "program": "dft", "energy_above_hull_meV_per_atom": 79, "magnetic_order": "antiferromagnetic"}, "notes_on_the_results": {"notes": ["The plasma frequency is 1.59 eV in the ab plane and 3.39 along c, with a root mean square of 2.35. On their own k-mesh, these sums have 0.39 states per eV and atom at the Fermi level.", "The resistivity times λ is 60.2 × 10⁻¹⁶ Ω m² in the ab plane and 20.8 along c, with a harmonic mean of 36.9.", "The remaining notes are on the crystal's structure and ground state.", "Only some starts reach its moments, and DFT often gives such a metal moments that the real one lacks, so this one's may not be real."]}, "run_times": {"this_property": ["r²SCAN+rVV10 single point with band energies, 3 runs (10 atoms, 384 k-points, spin-polarised): from 37 s (bands at 90 k-points) to 46 s (bands at 320 k-points) on 16 vCPUs (Intel Xeon), summing to 2.1 min.", "BoltzTraP2, band interpolation and Boltzmann transport, 2 runs (10 atoms, 10 bands): 3 s (42 irreducible k-points) and 3 s (90 irreducible k-points) on 4 vCPUs (AMD EPYC).", "Together these used 33 vCPU-minutes."]}}